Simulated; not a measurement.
{"formula": "Sr9Ni7O21", "space_group": "R-3c", "property": "Bader charges", "method": {"name": "r²SCAN+U (U = 2.4 eV on Ni), with Bader's analysis of the density", "program": "our DFT code", "known_error": "In our tests on over 100 crystals, our DFT code's and VASP's mean charges of an element differed by 0.01 e in the median, and by about 0.3 e at most, in perchlorates, where our DFT code's match a calculation with all the electrons."}, "notes": ["Sites are numbered by element in the order of the structure's list, and are given only where an element's atoms differ by 0.05 e or more.", "A Bader charge is not an oxidation state: in a salt it's usually smaller, and in an alloy it also counts how the atoms share the space.", "Our own script averages the atoms' charges, and gives any maximum of the density on a bond between two like atoms of a non-metal or metalloid to those atoms.", "The remaining notes are on the crystal's structure and ground state.", "In our tests on oxides of divalent Mn or Ni, the gap in r²SCAN with a U was mostly too narrow, by up to 1.8 eV.", "r²SCAN+U can choose the wrong magnetic order, or give one to a crystal that really has none."], "caution": "The crystal's structure or ground state is in some doubt; see the notes after the results.", "values": {"mean_charges_e": {"Sr": 1.62, "Ni": 1.42, "O": -1.17}, "charges_of_unlike_sites_e": {"Ni1": 1.5, "Ni2": 1.5, "Ni3": 1.23, "Ni4": 1.49, "O1": -1.11, "O2": -1.18, "O3": -1.23, "O4": -1.13}, "mean_basin_volumes_Å3": {"Sr": 15.9, "Ni": 7.8, "O": 12.7}}, "structure": {"cell": {"a": 9.486, "c": 35.733}, "sites": [["Sr", "18e", 0.3255, 0, 0.25], ["Sr", "36f", 0.0033, 0.3582, 0.3618], ["Ni", "6b", 0, 0, 0], ["Ni", "12c", 0, 0, 0.0683], ["Ni", "12c", 0, 0, 0.1407], ["Ni", "12c", 0, 0, 0.2152], ["O", "18e", 0.8504, 0, 0.25], ["O", "36f", 0.0251, 0.1655, 0.4015], ["O", "36f", 0.0007, 0.1599, 0.3152], ["O", "36f", 0.0191, 0.162, 0.5326]], "relaxed_in": "r²SCAN+U (U = 2.4 eV on Ni)", "starting_structure": "a calculated one from the Materials Project"}, "ground_state": {"method": "r²SCAN+U", "program": "our DFT code", "energy_above_hull_meV_per_atom": 3, "magnetic_order": "antiferromagnetic", "kind_of_order_is_decided_in_this_method": false}, "notes_on_the_results": {"notes": ["The remaining notes are on the crystal's structure and ground state.", "The magnetic order is undecided, since the lowest states are too close to rank with confidence."]}, "run_times": {"this_property": ["Our DFT code, r²SCAN+U single point with Bader charges (74 atoms, 50 k-points, spin-polarised): 3.0 min on 16 vCPUs (AMD EPYC)."]}}